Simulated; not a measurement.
{"formula": "BeBrCl", "space_group": "Ima2", "property": "Bader charges", "method": {"name": "r²SCAN+rVV10, with Bader's analysis of the density", "program": "our DFT code", "known_error": "In our tests on over 100 crystals, our DFT code's and VASP's mean charges of an element differed by 0.01 e in the median, and by about 0.3 e at most, in perchlorates, where our DFT code's match a calculation with all the electrons."}, "notes": ["A Bader charge is not an oxidation state: in a salt it's usually smaller, and in an alloy it also counts how the atoms share the space.", "Our own script averages the atoms' charges, and gives any maximum of the density on a bond between two like atoms of a non-metal or metalloid to those atoms.", "The remaining notes are on the crystal's structure and ground state.", "The gap of a halide in r²SCAN+rVV10 is typically 25 to 35% too narrow, by our tests."], "structure": {"cell": {"a": 5.357, "b": 5.405, "c": 10.016}, "sites": [["Be", "4a", 0, 0, 0], ["Br", "4b", 0.25, 0.2305, 0.1202], ["Cl", "4b", 0.25, 0.6956, 0.3909]], "relaxed_in": "r²SCAN+rVV10", "starting_structure": "a calculated one from the Open Quantum Materials Database"}, "values": {"mean_charges_e": {"Be": 1.71, "Br": -0.83, "Cl": -0.88}, "mean_basin_volumes_Å3": {"Be": 1.9, "Br": 38.2, "Cl": 32.4}}, "ground_state": {"method": "r²SCAN+rVV10", "program": "our DFT code", "energy_above_hull_meV_per_atom": 10, "magnetic_order": "none"}, "run_times": {"this_property": ["Our DFT code, r²SCAN+rVV10 single point with Bader charges (6 atoms, 245 k-points): 20 s on 4 vCPUs (Intel Xeon)."]}}